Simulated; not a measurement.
{"formula": "SiS2", "space_group": "P2_1/c", "property": "point defect", "of": {"defect": "S on Si's site", "site": ["Si", "4e", 0.1966, 0.1294, 0.6645]}, "method": {"name": "HSE06 supercell at one k-point, with the atoms held where r²SCAN left them after a search in PBEsol, and corrected for its size", "program": "VASP 6.6.1, with our DFT code for the band gap and the permittivities, and pydefect 0.10.1 for the correction"}, "notes": ["Only the nearest neighbours are listed, so longer bonds may be left out.", "The remaining notes are on the crystal's structure and ground state.", "The gap in r²SCAN is typically 20 to 30% too narrow, by our tests."], "caution": "Some of these results are doubtful; see the notes after them.", "values": {"host_band_gap_eV": 3.86, "stable_charges": [2, 1, 0, -1, -2], "transition_levels": [{"charges": "+2/+1", "above_valence_band_eV": 1.11, "below_conduction_band_eV": 2.75}, {"charges": "+1/0", "above_valence_band_eV": 1.26, "below_conduction_band_eV": 2.6}, {"charges": "0/-1", "above_valence_band_eV": 2.36, "below_conduction_band_eV": 1.5}, {"charges": "-1/-2", "above_valence_band_eV": 2.62, "below_conduction_band_eV": 1.24}]}, "structure": {"cell": {"a": 7.39, "b": 7.52, "c": 15.081, "beta": 101.89}, "sites": [["Si", "4e", 0.0591, 0.1406, 0.3365], ["Si", "4e", 0.1966, 0.1294, 0.6645], ["Si", "4e", 0.3653, 0.1295, 0.0009], ["S", "4e", 0.0863, 0.611, 0.9036], ["S", "4e", 0.0894, 0.1276, 0.921], ["S", "4e", 0.2242, 0.6228, 0.2308], ["S", "4e", 0.2554, 0.1409, 0.2495], ["S", "4e", 0.4054, 0.1372, 0.5843], ["S", "4e", 0.4143, 0.6184, 0.5713]], "relaxed_in": "r²SCAN", "starting_structure": "a calculated one from the Materials Project"}, "ground_state": {"method": "r²SCAN", "program": "our DFT code", "energy_above_hull_meV_per_atom": 18, "magnetic_order": "none"}, "notes_on_the_results": {"notes": ["Charges from +2 to −2 were calculated, in a supercell of 72 atoms whose images lie 10.5 Å apart. There, at one mean-value k-point, away from Γ, VASP relaxed 21 defect structures with PBEsol, and then, with r²SCAN, the best at each charge that the defect held. A relaxation stops, often at its first step in the second functional, once it is predicted to gain under 4 meV more in the first or 8 meV in the second, and that gain is counted. One that runs out of steps may have up to 50 meV left. The size correction (after Kumagai and Oba) uses a static permittivity of 5.5 to 6.4 by axis. Of three sites it is on the one that is lowest at a charge of +2, by 0.92 and 1.07 eV in PBEsol. Its other charges were started only there, and on another site its levels may differ.", "VASP then ran HSE06 on five of the defect's structures and on the perfect cell, with the atoms held. Those are the states that were stable in r²SCAN or might become so, and the hybrid hasn't tested any other charge. The valence-band top is the perfect cell's highest level, moved by r²SCAN's step from its k-point to the true top, and the gap of 3.9 eV is HSE06's by our DFT code.", "As the Fermi level rises through the gap, the defect's charge goes from +2 to +1, then 0, then −1, then −2. (+2/+1) lies 1.11 eV above the valence-band top and 2.75 eV below the conduction-band bottom. (+1/0) lies 1.26 eV above the valence-band top and 2.60 eV below the conduction-band bottom. (0/−1) lies 2.36 eV above the valence-band top and 1.50 eV below the conduction-band bottom. (−1/−2) lies 2.62 eV above the valence-band top and 1.24 eV below the conduction-band bottom.", "Counting from the valence-band top, the study from r²SCAN's energies, in the same gap, has (+2/+1) at 0.99 eV; (+1/0) at 1.16 eV; (0/−1) at 2.34 eV; (−1/−2) at 2.69 eV.", "At a charge of +2, it has 3 S at 2.06 to 2.09 Å, where Si had 4 S at 2.14 Å (of which 1 S is now 3.19 Å away), and lies 0.5 Å off the site, and one S atom has moved 1.2 Å away from the defect's site, and two S have formed a bond of 2.09 Å. At a charge of +1, with one unpaired electron and 87% of the atoms' spin on two S, it has 3 S at 2.06 to 2.11 Å, where Si had 4 S at 2.14 Å (of which 1 S is now 2.91 Å away), and lies 0.3 Å off the site, and one S atom has moved 0.9 Å away from the defect's site. At a charge of 0, it has 3 S at 2.06 to 2.26 Å, where Si had 4 S at 2.14 Å (of which 1 S is now 2.52 Å away), and lies 0.4 Å off the site. At a charge of −1, with one unpaired electron and 91% of the atoms' spin on two S, it has 2 S at 2.12 Å, where Si had 4 S at 2.14 Å (of which 2 S are now 2.74 to 2.78 Å away), and lies 0.6 Å off the site. At a charge of −2, it has 2 S at 2.04 to 2.15 Å, where Si had 4 S at 2.14 Å (of which 2 S are now 2.85 to 3.32 Å away), and lies 0.7 Å off the site.", "The charge +1 is stable by only 0.07 eV, which is within this method's error, so it may not be stable at all. HSE06 often makes so wide a gap too narrow, by a few tenths of an eV or, in the widest, by over 2 eV, so levels may lie further from one edge or both than is given, and one just inside the true gap may be missed.", "The remaining notes are on the crystal's structure and ground state.", "The crystal lies 18 meV per atom above another structure of this formula, one built by analogy with a form of GeS₂, in space group P2_1/c too, whose strongest bonds, judged by their lengths, form layers.", "Another structure of this formula, a measured one (COD 1010272) in space group Ibam, whose strongest bonds, judged by their lengths, form chains, lies 16 meV per atom below the crystal."], "on_the_method": {"known_error": "This sort of defect wasn't checked systematically, but donors' levels deeper than 0.1 eV were 0.3 eV from measured ones on average, and anion vacancies' 0.5 eV."}}, "run_times": {"this_property": ["Our DFT code, r²SCAN single point (36 atoms, 12 k-points): 10 s on 4 vCPUs (AMD EPYC).", "Our DFT code, HSE06 single point with band energies (36 atoms, 9 k-points, bands at 1 k-point): 1.7 min on 32 vCPUs (AMD EPYC).", "Our DFT code, r²SCAN single point with band energies (36 atoms, 24 k-points, bands at 4 k-points): 14 s on 16 vCPUs (AMD EPYC).", "Our DFT code, r²SCAN DFPT Γ-point phonons, permittivity and Born charges with their ground state (36 atoms, 12 k-points, further k-points of its own for the field's response): 2.0 min on 16 vCPUs (AMD EPYC).", "pydefect, finite-size charge corrections, 24 runs: 2 to 4 s each on 4 vCPUs (AMD EPYC), summing to 56 s.", "Its runs, timed or not, include those on the perfect crystal, and the semilocal search for the defect's structures."]}}